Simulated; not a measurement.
{"material": "an amorphous solid of 100.0% C by atoms, at 2.8 g/cm³", "nominal_atomic_percent": {"C": 100.0}, "how_its_cells_were_made": "Learned potentials (NEPs) cooled 6 melts of about 100 atoms (starting temperature 5000 to 5200 K) at 180 to 730 K/ps, at the stated density. Of several coolings of each, the amorphous one of lowest energy was annealed by the learned potential PET-MAD. The amorphous ones were 3 from NEP89. VASP, in r²SCAN+rVV10 without spin, then relaxed each glass's atoms at 0 K. Springs hindered gas molecules from forming while it was hot. The density is an input. So fast a quench leaves far more dangling bonds than a real film has, and the composition may really crystallise or unmix.", "cell": "Number 1 of 3. One cell's values scatter about the glass's.", "atoms_in_the_cell": {"C": 100}, "structure": {"method": "A learned potential's quench, last relaxed in r²SCAN+rVV10 by our DFT code.", "cubic_cell_side_angstrom": 8.931, "positions_angstrom": {"C": [[4.85, 5.88, 8.42], [3.9, 0.76, 4.78], [7.79, 6.44, 0.21], [5.09, 3.84, 2.5], [0.12, 0.74, 4.33], [8.86, 3.15, 2.42], [7.76, 2.12, 0.8], [1.31, 8.37, 4.3], [5.49, 7.87, 5.3], [4.52, 6.99, 2.48], [6.62, 2.03, 3.16], [7.19, 4.23, 7.71], [8.25, 3.08, 7.42], [0.78, 0.03, 2.0], [5.15, 8.39, 8.04], [1.1, 5.88, 5.26], [1.21, 8.69, 7.1], [6.45, 0.68, 3.92], [2.06, 2.62, 8.05], [5.62, 2.47, 2.04], [0.09, 5.79, 7.39], [6.57, 4.37, 6.29], [3.77, 0.37, 8.43], [6.99, 7.08, 2.25], [1.04, 1.73, 8.67], [4.45, 1.54, 1.71], [1.05, 7.77, 2.84], [7.15, 6.5, 5.11], [2.58, 8.81, 0.35], [4.28, 3.86, 6.59], [4.42, 4.42, 1.35], [4.91, 2.64, 6.27], [0.13, 5.13, 6.1], [6.52, 3.19, 4.25], [1.86, 3.71, 7.33], [2.41, 8.86, 6.38], [0.38, 8.46, 0.6], [3.11, 4.45, 7.14], [5.31, 7.2, 0.22], [2.2, 0.74, 1.62], [0.14, 8.12, 6.41], [5.26, 4.69, 0.23], [8.6, 2.27, 8.67], [1.02, 6.51, 8.22], [3.38, 1.15, 2.43], [2.73, 2.76, 4.15], [3.41, 0.71, 7.03], [1.41, 5.51, 2.14], [4.8, 6.14, 7.0], [7.67, 2.04, 6.39], [0.77, 2.95, 5.41], [1.15, 3.13, 1.82], [8.51, 6.88, 2.94], [7.89, 5.51, 8.09], [5.39, 4.14, 3.77], [5.16, 4.98, 6.14], [2.62, 8.74, 5.02], [2.18, 5.12, 4.85], [7.81, 8.89, 3.96], [8.43, 4.33, 3.07], [0.16, 5.53, 2.73], [7.61, 4.21, 4.17], [3.3, 1.66, 3.78], [6.36, 2.91, 5.76], [2.79, 7.33, 0.81], [3.01, 2.67, 0.26], [4.24, 7.28, 1.2], [8.71, 0.75, 2.87], [2.37, 6.52, 8.48], [5.85, 6.93, 3.02], [6.69, 6.94, 0.87], [6.39, 2.61, 0.64], [1.92, 3.61, 4.73], [4.89, 5.32, 4.64], [3.41, 5.69, 4.23], [6.72, 7.49, 6.19], [1.8, 2.05, 1.05], [8.9, 1.85, 5.32], [7.22, 0.74, 7.08], [7.72, 8.42, 6.65], [2.12, 6.82, 2.24], [5.33, 0.19, 4.55], [1.95, 4.27, 1.74], [4.13, 1.42, 6.12], [4.24, 1.61, 0.24], [3.43, 5.79, 7.75], [0.1, 7.16, 0.26], [8.0, 1.93, 2.34], [6.08, 0.68, 7.91], [3.14, 3.98, 1.05], [6.29, 3.91, 8.86], [8.15, 7.33, 4.32], [0.52, 3.74, 6.61], [1.25, 0.19, 8.52], [5.79, 6.59, 4.44], [7.62, 5.07, 5.4], [0.53, 7.36, 5.15], [3.33, 6.55, 3.17], [5.6, 1.78, 8.62], [5.27, 7.5, 6.73]]}}, "density": {"method": "It's an input.", "g_per_cm3": 2.8}, "pressure": {"method": "The static pressure at that density, in r²SCAN+rVV10 by our DFT code.", "known_error": "It was within 1.5 GPa of VASP's in 19 films. It depends on the quench, and isn't a prediction of a deposited film's stress.", "gpa": 1.5}, "thermal_conductivity": {"method": "Calculated by the harmonic theory of Allen and Feldman, in r²SCAN+rVV10 without spin, by our plane-wave PAW DFT code. That relaxed the cell's atoms again at its volume, to 0.003 eV/Å, and found its force constants by perturbation theory, at 500 eV and the k-point (¼, ¼, ¼). They were interpolated to 4×4×4 wavevectors. The long-ranged forces of the Born charges are left out in this cell, where the filled and empty levels at that k-point, which may be a defect's, lie within 0.5 eV, and the levels there are smeared by 0.05 eV. A mode's diffusivity sums its couplings to the others by the heat flux, and we gave that sum's delta function a Gaussian's standard deviation of 2.9 meV, which is four spacings of the lower half of the modes. The modes have Bose–Einstein statistics, and the structure is frozen at every temperature. Anharmonicity, the long free paths of sound waves, any electrons' heat and a film's interfaces are left out.", "known_error": "It failed its check, and can read far too low. For 17 films of silicon nitride, silicon and carbon at room temperature, it gave a median 0.7 of the measured value, and 0.4 to 1.0 for eight in ten. It told them apart no better than one constant does. Hydrogenated silicon came out at a third of the measured value, and a bulk diamond-like carbon at under a tenth. Three carbon films read 0.8 to 1.5 at room temperature, and 0.4 to 0.9 at 100 K.", "cautions": ["Some of these results are doubtful; see the notes after them."], "at_300_k_w_per_m_k": 2.04, "along_x_y_and_z_at_300_k_w_per_m_k": [2.36, 1.83, 1.93], "by_temperature_w_per_m_k": {"100 K": 0.451, "150 K": 0.869, "200 K": 1.3, "250 K": 1.7, "300 K": 2.04, "400 K": 2.56, "500 K": 2.9, "600 K": 3.13}, "notes_on_the_results": {"cautions": ["In this cell, halving or doubling the Gaussian changes the value at 300 K by 12%.", "In this cell, halving or doubling the Gaussian changes the value at 100 K by 41%."]}}, "notes_on_the_results": {"remarks": ["3 of the 6 melts ended with crystallites or stacked layers, and are left out."]}, "run_times": ["r²SCAN+rVV10 relaxation, perturbation theory and Allen–Feldman sums in our DFT code (100 atoms): 317 s on 16 vCPUs (AMD EPYC)."]}